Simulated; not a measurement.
{"property": "hyperfine couplings of a paramagnetic defect, as ESR and ENDOR would see them", "host": "cubic BN", "formula": "BN", "defect": "Be on a site of B next to Mg on a site of B", "symbol": "Be_B–Mg_B", "charge": -1, "spin_S": "1/2", "method": "Every coupling is calculated by DFT, and not measured, in the plane-wave PAW program VASP 6.6.1 (a patched build), with the tensors as in Szász, Hornos, Marsman and Gali (Phys. Rev. B 88, 075202). Each is under its method's name: the screened hybrid HSE06; DD-PBE0, an unscreened hybrid with a share of 1/ε∞ = 0.224 of exact exchange (with ε∞ from r²SCAN in our DFT code); the meta-GGA r²SCAN; or the GGA PBEsol. With less exact exchange a trapped carrier tends to spread further. The cell has 216 sites, on r²SCAN's lattice from our DFT code, with the Γ point alone, a cutoff of 405 eV and the PAW files B, Be_sv, Mg_pv and N. The starting structure and the spin came from an earlier search over sites, shapes and spins, in r²SCAN and HSE06 in our DFT code. HSE06 relaxed it at that spin, aiming at forces under 0.05 eV/Å. Each method was then made self-consistent at that one structure and spin, from HSE06's orbitals. The contact term includes VASP's perturbative term for the core's polarisation at B and N, which VASP finds with a GGA's potential in every method. It leaves out the frozen core's polarisation at Mg. The calculation is scalar-relativistic, with no spin–orbit coupling, and so has no g shift and no orbital term. It has no vibrations either. Nuclear spins, moments and abundances are from EasySpin's table, after Stone (IAEA INDC(NDS)-0658 and 0650).", "lab_check": "For nuclei other than transition-metal guests' own, the method passed its check against 73 measured couplings of 45 centres: HSE06's median error in a coupling's size was 7%, with 65 within 30%. DD-PBE0's was 7%, r²SCAN's 10% and PBEsol's 19%. HSE06's median error in 16 measured quadrupole couplings' sizes was 8%, and 58 of 71 centres had the point group of their source's model. Signs weren't checked, and many of the measured values were read from abstracts or from others' tables. Another 8 measured centres have no finished calculation.", "known_error": "In tests in HSE06 on a few centres, the largest coupling of the atom with the most spin changed by up to 7% in a cell twice as large (5 centres, in SiC, AlN, Si₃N₄ and HfO₂), by up to 3% with a higher cutoff and finer grids (9 centres), and by under 1% when relaxed further (10). In the first two of those tests, weaker couplings changed by up to 11% and 6%. All of those were at the Γ point. For five more centres in smaller cells of InGaZnO₄, In₂O₃ and ZnO, three of them at a mean-value point, the higher cutoff and finer grids changed none by over 4%. In narrower gaps the spin reaches further, and the errors are larger: for Se⁺ in Si, in PBEsol, 512 sites on a mesh changed the nearest Si's coupling by about 20%, and a weaker one by over a factor of two. Each PAW file was tested on a few small radicals or free ions, against all-electron X2C in PySCF in the same functional, with the coupling's operator by our own code. Each isotope below has VASP's error in a for the worst test with s-like spin, and for the worst with pure p or d spin, whose a comes from polarisation alone, where there was such a test. Those errors are percentages of the all-electron HSE06 value, and a positive one lies on the side away from zero. With p or d spin, much of r²SCAN's and PBEsol's difference from HSE06 in a is this error in the core's treatment, so b and the atoms' spins compare the functionals more fairly. The field gradients weren't tested in that way. Quadrupole couplings of B, Zn, Ga, Ge and In may be somewhat off. Searching 61 defects again, with three times the random moves, found a lower state at 7 of their 183 stable charges (4%).", "definitions": "Couplings are for H = S·A·I, with the state's whole spin S, and include the sign of the isotope's magnetic moment. The isotropic part a is the contact term. The axial part b is half of the dipolar principal value of largest size, so an axial tensor has a + 2b along its axis and a − b across it. At g = 2, 28.0 MHz splits a line by 1 mT. Vzz is the electric field gradient's principal value of largest size, and η is |Vxx − Vyy|/|Vzz|. In the methods other than HSE06, b and Vzz are from the principal values whose axes lie nearest to HSE06's. An atom's spin is the net spin, in electrons, of all the space that is nearer to it than to any other atom, so a vacancy's is shared among its neighbours. The parts by angular momentum are those within its PAW sphere, which misses much of a diffuse orbital and can take in some of a neighbour's. Places are in Å from the defect's middle. They and the axes are in the Cartesian frame of the primitive cell below. A small v is a vacancy.", "notes": ["The quadrupole coupling of Be may be somewhat too large, through its PAW file.", "In r²SCAN the a of Be is a little rough. "], "structure_in_HSE06": {"in_words": "One Be lies on a 4-fold site of B, with 4 N at 1.64 to 1.67 Å. One Mg lies on a 4-fold site of B, with 4 N at 1.82 to 1.85 Å. Those two atoms are 2.52 Å apart.", "atoms_as_element_x_y_z_spin": ["Be 0.89 0.89 -0.02 0.00", "Mg -0.89 -0.89 0.02 0.03", "N 1.81 -0.11 -0.94 0.00", "N -0.11 1.81 -0.94 0.00", "N 0.12 0.12 1.20 0.56", "N 1.82 1.82 1.00 0.12", "N -2.00 0.11 -1.03 0.01", "N 0.11 -2.00 -1.03 0.01", "N -1.97 -1.97 1.07 0.03"]}, "spin_on_all_atoms_by_element": {"HSE06": {"B": -0.01, "Be": 0.0, "Mg": 0.03, "N": 0.98}, "DD-PBE0": {"B": -0.01, "Be": 0.0, "Mg": 0.03, "N": 0.97}, "r²SCAN": {"B": -0.02, "Be": 0.0, "Mg": 0.03, "N": 0.99}, "PBEsol": {"B": 0.02, "Be": 0.01, "Mg": 0.03, "N": 0.94}}, "isotopes": {"²⁵Mg": {"I": "5/2", "γ/2π_MHz/T": -2.608, "Q_barn": 0.199, "natural_abundance_percent": 10.0, "tests_on_radicals": {"with s-like spin": {"all_electron_a_in_HSE06_MHz": -177, "VASP's_error_percent": {"HSE06": 0, "r²SCAN": -6, "PBEsol": 0}}, "VASP's_error_in_b_in_HSE06_percent": 1}}, "⁹Be": {"I": "3/2", "γ/2π_MHz/T": -5.983, "Q_barn": 0.0529, "natural_abundance_percent": 100.0, "tests_on_radicals": {"with s-like spin": {"all_electron_a_in_HSE06_MHz": -180, "VASP's_error_percent": {"HSE06": 0, "r²SCAN": -8, "PBEsol": 1}}, "VASP's_error_in_b_in_HSE06_percent": -4}}, "¹⁴N": {"I": "1", "γ/2π_MHz/T": 3.078, "Q_barn": 0.02044, "natural_abundance_percent": 99.632, "tests_on_radicals": {"with s-like spin": {"all_electron_a_in_HSE06_MHz": 127, "VASP's_error_percent": {"HSE06": 2, "r²SCAN": 13, "PBEsol": 5}}, "with pure p spin": {"all_electron_a_in_HSE06_MHz": 26.2, "VASP's_error_percent": {"HSE06": 6, "r²SCAN": 67, "PBEsol": 22}}, "VASP's_error_in_b_in_HSE06_percent": 3}}, "¹¹B": {"I": "3/2", "γ/2π_MHz/T": 13.663, "Q_barn": 0.04059, "natural_abundance_percent": 80.1, "tests_on_radicals": {"with s-like spin": {"all_electron_a_in_HSE06_MHz": 375, "VASP's_error_percent": {"HSE06": 1, "r²SCAN": 2, "PBEsol": 4}}, "with pure p spin": {"all_electron_a_in_HSE06_MHz": -22.0, "VASP's_error_percent": {"HSE06": 99, "r²SCAN": -81, "PBEsol": 5}}, "VASP's_error_in_b_in_HSE06_percent": 2}}}, "about_the_shells": "No symmetry was imposed on the runs. The approximate point group has those of the crystal's operations that keep the nearby atoms within 0.07 Å (0.2 Å in a flexible network, if its bonds match), and the main spins and their couplings within 15%, in HSE06 or on a mesh if one was run. Spins and tensors are averaged over it, since the supercell and its k-point often have less symmetry than the defect. Where they split like nuclei by more than that, the group found is too low. A shell is the nuclei of one element that lie about as far from the defect's middle and whose principal values match within about 5% of the largest, by symmetry or by chance. Its values are their mean, and its place, neighbours and axis are those of one of them. Only the defect's own atoms, those with the most spin and the most strongly coupled are given, and none that lies nearly as close to the defect's image in the next cell. The values are for one frozen structure, whose spin can be gathered on fewer atoms than ESR finds. A real centre that hops or tunnels between like distortions shows their average, and one on another of the host's sites may differ.", "approximate_point_group": "Cs", "shells": [{"nucleus": "²⁵Mg", "count": 1, "role": "the defect's own", "place_Å": "-0.89 -0.89 0.02", "from_the_nearest_atom_with_the_most_spin_Å": 1.85, "neighbours": "4 N at 1.82 to 1.85 Å", "spin_on_each_atom": {"HSE06": 0.034, "DD-PBE0": 0.034, "r²SCAN": 0.03, "PBEsol": 0.029}, "spin_in_its_sphere_in_HSE06": {"p": 0.019, "d": 0.011}, "isotropic_a_MHz": {"HSE06": 0.55, "DD-PBE0": 0.78, "r²SCAN": 2.31, "PBEsol": 1.96}, "axial_b_MHz": {"HSE06": -4.09, "DD-PBE0": -4.03, "r²SCAN": -3.78, "PBEsol": -3.34}, "principal_values_in_HSE06_MHz": [-7.63, 4.66, 4.6], "axis_of_b_in_HSE06": "0.55 0.55 0.63", "quadrupole_coupling_eQVzz/h_MHz": {"HSE06": 13.7, "DD-PBE0": 13.5, "r²SCAN": 12.0, "PBEsol": 10.5}, "η_in_HSE06": 0.34}, {"nucleus": "⁹Be", "count": 1, "role": "the defect's own", "place_Å": "0.89 0.89 -0.02", "from_the_nearest_atom_with_the_most_spin_Å": 1.64, "neighbours": "4 N at 1.64 to 1.67 Å", "spin_on_each_atom": {"HSE06": 0.002, "DD-PBE0": 0.002, "r²SCAN": 0.002, "PBEsol": 0.009}, "spin_in_its_sphere_in_HSE06": {"s": -0.004}, "isotropic_a_MHz": {"HSE06": 5.08, "DD-PBE0": 4.93, "r²SCAN": 5.22, "PBEsol": 2.95}, "axial_b_MHz": {"HSE06": -1.0, "DD-PBE0": -0.97, "r²SCAN": -0.79, "PBEsol": -0.6}, "principal_values_in_HSE06_MHz": [6.91, 5.26, 3.08], "quadrupole_coupling_eQVzz/h_MHz": {"HSE06": 0.62, "DD-PBE0": 0.62, "r²SCAN": 0.58, "PBEsol": 0.54}, "η_in_HSE06": 0.12}, {"nucleus": "¹⁴N", "count": 1, "role": "the one with the most spin in HSE06", "place_Å": "0.12 0.12 1.20", "neighbours": "2 B at 1.49 Å, 1 Be at 1.64 Å and 1 Mg at 1.85 Å", "spin_on_each_atom": {"HSE06": 0.556, "DD-PBE0": 0.545, "r²SCAN": 0.487, "PBEsol": 0.4}, "spin_in_its_sphere_in_HSE06": {"s": 0.018, "p": 0.413}, "isotropic_a_MHz": {"HSE06": 30.4, "DD-PBE0": 28.8, "r²SCAN": 39.3, "PBEsol": 16.8}, "core's_part_of_a_in_HSE06_MHz": -30.6, "axial_b_MHz": {"HSE06": 31.0, "DD-PBE0": 30.4, "r²SCAN": 27.5, "PBEsol": 22.1}, "principal_values_in_HSE06_MHz": [92.3, -0.69, -0.52], "axis_of_b_in_HSE06": "0.65 0.65 0.41", "quadrupole_coupling_eQVzz/h_MHz": {"HSE06": 3.07, "DD-PBE0": 2.97, "r²SCAN": 2.27, "PBEsol": 1.48}, "η_in_HSE06": 0.82}, {"nucleus": "¹⁴N", "count": 1, "place_Å": "1.82 1.82 1.00", "from_the_nearest_atom_with_the_most_spin_Å": 2.42, "neighbours": "3 B at 1.53 to 1.54 Å and 1 Be at 1.67 Å", "spin_on_each_atom": {"HSE06": 0.121, "DD-PBE0": 0.122, "r²SCAN": 0.124, "PBEsol": 0.123}, "spin_in_its_sphere_in_HSE06": {"s": 0.006, "p": 0.095}, "isotropic_a_MHz": {"HSE06": 12.8, "DD-PBE0": 12.5, "r²SCAN": 13.9, "PBEsol": 8.78}, "core's_part_of_a_in_HSE06_MHz": -7.16, "axial_b_MHz": {"HSE06": 7.41, "DD-PBE0": 7.48, "r²SCAN": 7.59, "PBEsol": 7.27}, "principal_values_in_HSE06_MHz": [27.6, 5.46, 5.38], "axis_of_b_in_HSE06": "0.66 0.66 0.36", "quadrupole_coupling_eQVzz/h_MHz": {"HSE06": -1.03, "DD-PBE0": -1.01, "r²SCAN": -1.05, "PBEsol": -0.9}, "η_in_HSE06": 0.13}, {"nucleus": "¹¹B", "count": 2, "place_Å": "-0.95 0.89 1.90", "from_the_nearest_atom_with_the_most_spin_Å": 1.49, "neighbours": "4 N at 1.49 to 1.58 Å", "spin_on_each_atom": {"HSE06": -0.007, "DD-PBE0": -0.007, "r²SCAN": -0.008, "PBEsol": 0.001}, "spin_in_its_sphere_in_HSE06": {"s": -0.004, "p": -0.013}, "isotropic_a_MHz": {"HSE06": -20.1, "DD-PBE0": -19.4, "r²SCAN": -21.0, "PBEsol": -11.5}, "core's_part_of_a_in_HSE06_MHz": 2.11, "axial_b_MHz": {"HSE06": 2.33, "DD-PBE0": 2.29, "r²SCAN": 1.92, "PBEsol": 1.58}, "principal_values_in_HSE06_MHz": [-23.4, -21.5, -15.4], "axis_of_b_in_HSE06": "0.73 -0.50 -0.46", "quadrupole_coupling_eQVzz/h_MHz": {"HSE06": -0.37, "DD-PBE0": -0.38, "r²SCAN": -0.45, "PBEsol": -0.5}, "η_in_HSE06": 0.5}, {"nucleus": "¹⁴N", "count": 2, "place_Å": "1.80 -0.04 2.78", "from_the_nearest_atom_with_the_most_spin_Å": 2.31, "neighbours": "4 B at 1.54 to 1.57 Å", "spin_on_each_atom": {"HSE06": 0.057, "DD-PBE0": 0.057, "r²SCAN": 0.057, "PBEsol": 0.052}, "spin_in_its_sphere_in_HSE06": {"s": 0.003, "p": 0.046}, "isotropic_a_MHz": {"HSE06": 6.81, "DD-PBE0": 6.58, "r²SCAN": 7.47, "PBEsol": 4.59}, "core's_part_of_a_in_HSE06_MHz": -3.48, "axial_b_MHz": {"HSE06": 3.71, "DD-PBE0": 3.7, "r²SCAN": 3.71, "PBEsol": 3.3}, "principal_values_in_HSE06_MHz": [14.2, 3.18, 3.02], "axis_of_b_in_HSE06": "0.71 0.33 0.63", "quadrupole_coupling_eQVzz/h_MHz": {"HSE06": 0.4, "DD-PBE0": 0.4, "r²SCAN": 0.38, "PBEsol": 0.35}, "η_in_HSE06": 0.5}, {"nucleus": "¹¹B", "count": 2, "place_Å": "2.68 0.87 1.84", "from_the_nearest_atom_with_the_most_spin_Å": 2.75, "neighbours": "4 N at 1.53 to 1.57 Å", "spin_on_each_atom": {"HSE06": -0.004, "DD-PBE0": -0.004, "r²SCAN": -0.005, "PBEsol": -0.002}, "spin_in_its_sphere_in_HSE06": {"s": -0.001, "p": -0.004}, "isotropic_a_MHz": {"HSE06": -5.44, "DD-PBE0": -5.43, "r²SCAN": -6.95, "PBEsol": -4.6}, "core's_part_of_a_in_HSE06_MHz": 0.6, "axial_b_MHz": {"HSE06": 0.8, "DD-PBE0": 0.79, "r²SCAN": 0.74, "PBEsol": 0.64}, "principal_values_in_HSE06_MHz": [-6.87, -5.63, -3.84], "axis_of_b_in_HSE06": "0.94 0.07 0.33", "quadrupole_coupling_eQVzz/h_MHz": {"HSE06": -0.39, "DD-PBE0": -0.39, "r²SCAN": -0.4, "PBEsol": -0.38}, "η_in_HSE06": 0.53}, {"nucleus": "¹⁴N", "count": 1, "place_Å": "-1.97 -1.97 1.07", "from_the_nearest_atom_with_the_most_spin_Å": 2.96, "neighbours": "3 B at 1.50 to 1.52 Å and 1 Mg at 1.85 Å", "spin_on_each_atom": {"HSE06": 0.032, "DD-PBE0": 0.032, "r²SCAN": 0.038, "PBEsol": 0.044}, "spin_in_its_sphere_in_HSE06": {"s": 0.001, "p": 0.025}, "isotropic_a_MHz": {"HSE06": 1.9, "DD-PBE0": 1.84, "r²SCAN": 2.44, "PBEsol": 1.26}, "core's_part_of_a_in_HSE06_MHz": -1.91, "axial_b_MHz": {"HSE06": 2.05, "DD-PBE0": 2.09, "r²SCAN": 2.43, "PBEsol": 2.65}, "principal_values_in_HSE06_MHz": [6.0, -0.15, -0.14], "axis_of_b_in_HSE06": "0.68 0.68 -0.28", "quadrupole_coupling_eQVzz/h_MHz": {"HSE06": -3.01, "DD-PBE0": -3.01, "r²SCAN": -3.02, "PBEsol": -2.77}, "η_in_HSE06": 0.03}], "agreement_between_methods": {"about": "Each is against HSE06. The overlap is 1 − Σ|s − s′|/Σ(|s| + |s′|) over all atoms, and is 1 where their spins are the same. The counts and the mean are over the shells above that have a principal value of 5 MHz or more in HSE06, and the mean is of the changes' sizes, in the principal value whose axis lies nearest to that of HSE06's largest. DD-PBE0 has nearly HSE06's share of exact exchange in this host, so their agreement is little test.", "DD-PBE0": {"overlap_of_the_atoms'_spins": 0.99, "shells_with_the_same_sign_of_a": "8 of 8", "same_strongest_shell": true, "mean_change_in_the_largest_principal_value_percent": 2}, "r²SCAN": {"overlap_of_the_atoms'_spins": 0.93, "shells_with_the_same_sign_of_a": "8 of 8", "same_strongest_shell": true, "mean_change_in_the_largest_principal_value_percent": 11}, "PBEsol": {"overlap_of_the_atoms'_spins": 0.84, "shells_with_the_same_sign_of_a": "8 of 8", "same_strongest_shell": true, "mean_change_in_the_largest_principal_value_percent": 26}}, "host_crystal": {"space_group": "F-43m", "primitive_cell_Å": ["1.8049 -1.8049 0.0000", "-1.8049 0.0000 -1.8049", "1.8049 1.8049 0.0000"], "supercell_matrix": [[-3, 0, 3], [-3, 0, -3], [-3, -6, -3]], "nearest_image_Å": 10.8}, "run_times": ["a rough start in PBEsol or PBEsol+U, an HSE06 relaxation, and the couplings in HSE06 and then in the three other methods, in VASP (216 atoms): 4,642 s on 16 vCPUs (Intel Xeon)."]}